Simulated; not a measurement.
{"formula": "Ag5IO6", "space_group": "R-3c", "property": "relaxed structure and ground state", "method": {"name": "r²SCAN0", "program": "dft", "in_general": "The crystal is relaxed with density functional theory in a plane-wave PAW code, using r²SCAN0, a hybrid of r²SCAN with a quarter of exact exchange, with spin. DFT starts from a learned potential's guess (PET-MAD or PET-OMat) where that lies near the starting structure, and from the starting structure too where the guess goes far. A few collinear magnetic orders are tried wherever a moment survives, and the relaxation keeps the starting symmetry unless such an order lowers it. All this is at 0 K, for perfectly ordered crystals, without zero-point energy, spin–orbit coupling, a Hubbard U or long-range dispersion forces. Here r²SCAN relaxes each crystal first and searches its magnetic orders. r²SCAN0 then relaxes it again on a coarser k-mesh, and its energy is corrected to the usual mesh by the change that r²SCAN shows between the two. In HSE06, where we tested it, that leaves an error of about 2 meV per atom in an insulator, and up to 20 in a metal. Where both functionals give a crystal no moments and a gap of over 0.15 eV, and r²SCAN shows that the coarser mesh displaces its structure, that is corrected in the same way.", "caveats": ["Here k is in the reciprocal axes of the conventional cell. r²SCAN0 is meant for wide gaps. In our tests, those that it put under 5 eV were 0.8 eV too wide on average."]}, "values": {"volume_Å3_per_atom": 13.51, "density_g_per_cm3": 7.81, "formation_energy_eV_per_atom": -0.255, "band_gap_eV": 2.14, "least_direct_gap_eV": 2.24, "magnetic_order": "none"}, "structure": {"cell": {"a": 5.903, "c": 32.234}, "sites": [["Ag", "12c", 0, 0, 0.1534], ["Ag", "18e", 0.3024, 0, 0.25], ["I", "6b", 0, 0, 0], ["O", "36f", 0.0398, 0.2775, 0.4665]], "relaxed_in": "r²SCAN0", "starting_structure": "a measured one from the Crystallography Open Database", "before_relaxation": {"space_group": "R-3c", "cell": {"a": 5.937, "c": 32.147}, "sites": [["Ag", "12c", 0, 0, 0.1555], ["Ag", "18e", 0.3046, 0, 0.25], ["I", "6b", 0, 0, 0], ["O", "36f", 0.033, 0.2779, 0.4659]]}}, "measured": ["Measured at an unlisted temperature: a = 5.937 Å and c = 32.147 Å (Kovalevskiy and Jansen, Zeitschrift für anorganische und allgemeine Chemie, 2006; COD 1509923). The relaxed volume is 0.9% smaller. In the measured cell, the relaxed fractional coordinates put every atom within 0.07 Å of its measured place."], "notes_on_the_results": {"notes": ["Relaxed Ag₅IO₆: space group R-3c, 24 atoms in the primitive cell, 13.51 Å³ per atom, 7.81 g/cm³", "Neighbours: Ag1 has 6 O (3 at 2.47 and 3 at 2.56 Å) and 3 Ag at 3.06 Å. Ag2 has 6 O (2 at 2.23, 2 at 2.69 and 2 at 2.83 Å, the nearest two 162° apart) and 4 Ag (2 at 3.06 and 2 at 3.09 Å). I has 6 O at 1.88 Å [IO₆ octahedron]. O has 1 I at 1.88 Å and 5 Ag at 2.23 to 2.83 Å.", "DFT ends in this structure both from the starting structure and from a learned potential's guess. Those two relaxations were in r²SCAN, from whose result r²SCAN0 went on.", "Formation energy: −0.255 eV per atom, from fcc Ag (space group Fm-3m), solid I₂ (space group Cmce) and O₂ molecules.", "Magnetism: no moments. No lower state with moments came from a search in r²SCAN, or from a start with high spins in r²SCAN0.", "r²SCAN had relaxed the crystal to 13.63 Å³ per atom.", "Band gap (r²SCAN0): 2.14 eV, indirect, from the zone-boundary point k = (0, 0.5, 1) to Γ. The least direct gap is 2.24 eV, at Γ. On this structure r²SCAN's gap is 0.28 eV, and its least direct gap is 0.35 eV. Here k is in the reciprocal axes of the conventional cell. r²SCAN0 is meant for wide gaps. In our tests, those that it put under 5 eV were 0.8 eV too wide on average."]}, "run_times": {"this_calculation": ["r²SCAN single point, 5 runs (24 atoms): from 6 s (49 k-points, light settings) to 33 s (32 k-points, spin-polarised) on 4 vCPUs, summing to 88 s.", "r²SCAN single point, 5 runs (24 atoms): from 7 s (196 k-points) to 25 s (200 k-points) on 16 vCPUs, summing to 67 s.", "r²SCAN relaxation, 2 runs (24 atoms): 7 s (32 k-points, 5 steps) and 8 s (64 k-points, 6 steps) on 16 vCPUs (AMD EPYC).", "r²SCAN0 single point, 2 runs (24 atoms): 42 s (49 k-points) and 79 s (32 k-points) on 16 vCPUs.", "r²SCAN0 single point (24 atoms, 32 k-points, spin-polarised): 41 s on 32 vCPUs (AMD EPYC).", "r²SCAN0 single point (24 atoms, 32 k-points): 61 s on 16 vCPUs (AMD EPYC).", "r²SCAN0 single point (24 atoms, 32 k-points, spin-polarised): 89 s on 32 vCPUs (AMD EPYC).", "PBEsol+U single point (24 atoms, 16 k-points, spin-polarised): 6 s on 4 vCPUs (AMD EPYC).", "r²SCAN0 relaxation (24 atoms, 32 k-points, 5 steps): 74 s on 16 vCPUs (AMD EPYC).", "r²SCAN single point with band energies, 2 runs (24 atoms, 81 k-points): 6 s (bands at 22 k-points) and 8 s (bands at 48 k-points) on 16 vCPUs (AMD EPYC).", "r²SCAN0 single point with band energies (24 atoms, 49 k-points, bands at 2 k-points): 80 s on 16 vCPUs (Intel Xeon).", "Together these used 3.2 vCPU-hours."]}}